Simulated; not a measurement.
{"formula": "Al2Si2O7", "space_group": "C2/m", "property": "point defect", "of": {"defect": "Pm on Al's site"}, "method": {"name": "r²SCAN supercell at one k-point, searched from several starting structures in PBEsol, corrected for its size, and set against HSE06's band edges, with the 4f electrons of Pm held in the core, as many as Pm³⁺ has", "program": "VASP 6.6.1, with our DFT code for the band edges and the permittivity, and pydefect 0.10.1 for the correction", "known_error": "This sort of defect wasn't checked systematically, but donors' levels deeper than 0.1 eV were 0.4 eV from measured ones on average, and anion vacancies' 0.6 eV; any level at which the 4f shell of Pm gains or loses an electron is missing, and so is any charge that needs one; formation energies were 0.5 eV off for Schottky and Frenkel pairs, nearly all in halides, and a like calculation of neutral oxygen vacancies was 0.8 eV off."}, "notes": ["Charges from +2 to −2 were calculated, in a supercell of 88 atoms whose images lie 9.7 Å apart. There, at one mean-value k-point, away from Γ, VASP relaxed 15 defect structures with PBEsol, and then, with r²SCAN, the best at each charge that the defect held. A relaxation stops, often at its first step in the second functional, once it is predicted to gain under 4 meV more in the first or 8 meV in the second, and that gain is counted. One that runs out of steps may have up to 50 meV left. The size correction (after Kumagai and Oba) uses a static permittivity of 7.7 to 18.7 by axis.", "An electron that might trap itself beside it wasn't sought. Only the nearest neighbours are listed, so longer bonds may be left out.", "The remaining notes are on the crystal's structure and ground state.", "The gap in r²SCAN is typically 20 to 30% too narrow, by our tests."], "caution": "Some of these results are doubtful; see the notes after them.", "values": {"stable_charges": null, "transition_levels": null, "formation_energy_with_fermi_level_at_valence_band_top_eV": null, "formation_energy_with_fermi_level_in_mid_gap_eV": null}, "structure": {"cell": {"a": 6.014, "b": 7.963, "c": 4.63, "beta": 104.07}, "sites": [["Al", "4g", 0, 0.3137, 0], ["Si", "4i", 0.233, 0, 0.4004], ["O", "2c", 0, 0, 0.5], ["O", "4i", 0.413, 0, 0.7333], ["O", "8j", 0.2307, 0.1702, 0.2038]], "relaxed_in": "r²SCAN", "starting_structure": "a calculated one from the Open Quantum Materials Database"}, "ground_state": {"method": "r²SCAN", "program": "our DFT code", "energy_above_hull_meV_per_atom": 81, "magnetic_order": "none"}, "notes_on_the_results": {"notes": ["The perfect crystal gains by a distortion that a defect or a carrier set off in another calculation, so it is probably unstable at 0 K, and these numbers are for the undistorted form.", "The band edges are HSE06's, by our DFT code, 7.3 eV apart. Aligned by the mean electrostatic potential, HSE06's valence-band top lies 0.89 eV below r²SCAN's, and its conduction-band bottom 0.18 eV above r²SCAN's, whose gap is 6.23 eV with the supercell's settings. Unless it is said below, a deep level stays put while those edges move, so its depth changes by that edge's shift.", "The defect's levels aren't settled, since at a charge of +2 and −2 the whole cell rearranged. Started from the same rearrangement, the perfect supercell gains nothing that matters in PBEsol, so the rearrangement is the defect's own, and reaches too far for this cell.", "The study goes on without counting those runs of the defect, so none of the numbers below is settled. That leaves no calculated state at a charge of +2 and −2, though one there may be stable. It may lie far lower, so any formation energy below may be far too high, and any charge beyond those that were calculated is a guess. The states that are counted give no level in the gap.", "At a charge of 0, it has 8 O at 2.25 to 2.55 Å, where Al had 6 O at 1.87 to 2.07 Å, and lies 0.3 Å off the site.", "Formation energy, not settled: 0.19 eV with the Fermi level in mid-gap (0.19 eV at the valence-band top and 0.19 eV at the conduction-band bottom), under the conditions of growth that favour the defect most, with chemical potentials, counted from the elements at 0 K, of −8.24 eV for Pm and −6.64 eV for Al, in equilibrium with solid SiO₂ from the Materials Project, solid Al₂SiO₅ from the Materials Project and solid Pm₂Si₂O₇ (structure by analogy). These energies put the crystal 81 meV per atom above its competing phases of other formulas, so it is taken as level with them, which narrows the chemical potentials' range or fixes them.", "At a charge of +2 and −2 at least one starting structure didn't settle, or rearranged the whole cell, and is left out. The 4f electrons of Pm are held in the core, so any band edge, level or trapping that they would bring is left out. Not every starting structure settled in the search for a distortion that traps a hole at a charge of 0, so a lower state at a charge of +1 may have been missed.", "These further numbers aren't settled. States at a charge of +2 and −2 aren't counted, since the whole cell rearranged. If they are counted, then by r²SCAN's own states, at +2, 0 and −2, (+2/0) lies 0.43 eV above the valence-band top, and (0/−2) lies 0.78 eV below the conduction-band bottom. At a charge of +1 the search for a trapped hole found one that is bound by 2.16 eV, but without the hole that structure relaxes in PBEsol to 0.52 eV below the counted one at 0. The distortion that traps the hole costs 1.07 eV, so that its light would peak at 4.06 eV.", "The remaining notes are on the crystal's structure and ground state.", "Another structure of this formula, one from the Materials Project in space group C2/c, lies 73 meV per atom below the crystal."]}, "run_times": {"this_property": ["Our DFT code, r²SCAN single point (11 atoms, 80 k-points): 5 s on 4 vCPUs (AMD EPYC).", "Our DFT code, HSE06 single point with band energies (11 atoms, 48 k-points, bands at 1 k-point): 17 s on 16 vCPUs (AMD EPYC).", "Our DFT code, r²SCAN single point with band energies (11 atoms, 192 k-points, bands at 4 k-points): 8 s on 4 vCPUs (AMD EPYC).", "Our DFT code, r²SCAN DFPT Γ-point phonons, permittivity and Born charges with their ground state (11 atoms, 80 k-points, further k-points of its own for the field's response): 12 s on 16 vCPUs (AMD EPYC).", "pydefect, finite-size charge corrections, 19 runs: 2 to 7 s each on 4 vCPUs (AMD EPYC), summing to 60 s.", "Its runs, timed or not, include those on the perfect crystal, and any on an element, but not those behind its hull of competing phases."]}}